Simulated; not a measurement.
{"formula": "Li4SrP2", "space_group": "R-3m", "property": "point defect", "of": {"defect": "La on Sr's site"}, "method": {"name": "HSE06 supercell at one k-point, with the atoms held where r²SCAN left them after a search in PBEsol, and corrected for its size", "program": "VASP 6.6.1, with our DFT code for the band gap and the permittivities, and pydefect 0.10.1 for the correction"}, "notes": ["Charges from +1 to −1 were calculated, in a supercell of 49 atoms whose images lie 10.2 Å apart. There, at one mean-value k-point, away from Γ, VASP relaxed ten defect structures with PBEsol, and then, with r²SCAN, the best at each charge that the defect held. A relaxation stops, often at its first step in the second functional, once it is predicted to gain under 4 meV more in the first or 8 meV in the second, and that gain is counted. One that runs out of steps may have up to 50 meV left. The size correction (after Kumagai and Oba) uses a static permittivity of 13.2 to 17.6 by axis.", "Only the nearest neighbours are listed, so longer bonds may be left out.", "A shallow level's depth isn't the hybrid's own, since the model takes its mass and permittivity from the study in r²SCAN.", "The remaining notes are on the crystal's structure and ground state.", "The gap in r²SCAN is typically 20 to 30% too narrow, by our tests."], "caution": "Some of these results are doubtful; see the notes after them.", "values": {"host_band_gap_eV": 1.65, "stable_charges": [1, 0], "transition_levels": [{"charges": "+1/0", "above_valence_band_eV": 1.62, "below_conduction_band_eV": 0.03, "kind": "shallow donor"}]}, "structure": {"cell": {"a": 4.284, "c": 23.526}, "sites": [["Li", "6c", 0, 0, 0.1377], ["Li", "6c", 0, 0, 0.4298], ["Sr", "3a", 0, 0, 0], ["P", "6c", 0, 0, 0.2458]], "relaxed_in": "r²SCAN", "starting_structure": "a calculated one from the Materials Project"}, "ground_state": {"method": "r²SCAN", "program": "our DFT code", "energy_above_hull_meV_per_atom": 0, "magnetic_order": "none"}, "notes_on_the_results": {"notes": ["VASP then ran HSE06 on two of the defect's structures and on the perfect cell, with the atoms held. Those are the states that were stable in r²SCAN or might become so, with any other spin that lay lowest in PBEsol but that neither of the two could hold, and the hybrid hasn't tested any other charge. The valence-band top is the perfect cell's highest level, moved by r²SCAN's step from its k-point to the true top, and the gap of 1.7 eV is HSE06's by our DFT code.", "As the Fermi level rises through the gap, the defect's charge goes from +1 to 0. (+1/0) is shallow: no deeper state of its electron was found, and a hydrogen-like model with a calculated band mass of 0.45 free-electron masses binds it by roughly 0.029 eV. No negative state was found to be stable in the gap.", "Counting from the valence-band top, the study from r²SCAN's energies, in the same gap, has (+1/0) shallow, about 0.029 eV from the conduction-band bottom by a hydrogen-like model.", "At a charge of +1, it has 6 P at 3.13 Å and 8 Li at 3.22 to 3.38 Å, where Sr had 6 P at 3.22 Å and 8 Li at 3.24 to 3.36 Å.", "In HSE06 some of the charge is in a band at a charge of 0, so that state is left out.", "Where La has a partly filled d or f shell, its levels are less sure, since its structures and spins come from semilocal functionals, and a hybrid too can misplace such a shell. At a charge of −1 the extra electrons spread widely from each of the search's usual starting structures that settled in PBEsol, whose conduction band lies too low. So four distorted starting structures were relaxed again at a k-point where that band lies 0.58 eV higher. None gave a settled structure with those electrons localised in the gap. A DX centre isn't ruled out.", "These further numbers aren't settled. A state at a charge of 0 isn't counted, since some of the charge is in a band. If it is counted, then by HSE06's own states, at +1 and 0, (+1/0) lies 0.12 eV below the conduction-band bottom. The energy of so spread an electron depends on the cell. At its one k-point, the perfect crystal's lowest empty level lies 0.39 eV above the conduction-band bottom, and the electron gains up to 0.15 eV by exchange with itself."], "on_the_method": {"known_error": "Twenty donors' levels were 0.13 eV from measured ones on average, but the eight deeper than 0.1 eV were 0.3 off and the worst 1.2."}}, "run_times": {"this_property": ["Our DFT code, r²SCAN single point (7 atoms, 81 k-points): 5 s on 4 vCPUs (AMD EPYC).", "Our DFT code, HSE06 single point with band energies (7 atoms, 196 k-points, bands at 1 k-point): 28 s on 16 vCPUs (Intel Xeon).", "Our DFT code, r²SCAN single point with band energies (7 atoms, 196 k-points, bands at 4 k-points): 3 s on 4 vCPUs (AMD EPYC).", "Our DFT code, r²SCAN DFPT Γ-point phonons, permittivity and Born charges with their ground state (7 atoms, 196 k-points, further k-points of its own for the field's response): 18 s on 16 vCPUs (AMD EPYC).", "pydefect, finite-size charge corrections, 10 runs: 2 to 4 s each on 4 vCPUs (Intel Xeon), summing to 24 s.", "Its runs, timed or not, include those on the perfect crystal, and the semilocal search for the defect's structures."]}}